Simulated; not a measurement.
{"formula": "Co2FeSe4", "space_group": "C2/m", "property": "orbital make-up of the electronic states", "method": {"name": "r²SCAN, with Löwdin's projections of the states", "program": "our DFT code", "known_error": "In our tests on 61 crystals, our DFT code and VASP agreed within 0.05 eV on a centre and 1 point on a share nine times in ten, but another choice of orbitals often changes a share by 10 to 60% of itself, and typically moves a centre by 0.1 eV, or by 0.3 for an early metal's d and 0.7 for a metal's p."}, "notes": ["Our DFT code projects the states on free atoms' orbitals, made orthogonal by Löwdin's method, and our own script averages over energy, so counts and shares are approximate.", "A shell's centre is the mean energy of the middle 80% of its filled states, over all its element's atoms, and its marks are the means around their 10% and 90% points. Its count includes its share of the bonds, so a formally empty shell has one too.", "Energies are from the Fermi level, and states are counted down to −12 eV, or −17 for Se 4p. A shell may have gaps between its marks, so its centre is a mean and needn't be a level. Weight in a distant band can pull a mark far out, and the centre too.", "Densities of states are of both spins, and are converged to about 5%, except beside narrow peaks and in dips. Those at the Fermi level are averaged over about 0.1 eV, so beside a steep edge they take in its tail.", "The rest of the states lies in shells that aren't named, such as most elements' outer s, or in no orbital, as between the atoms. Most metals' empty p shells aren't projected on, so their neighbours' counts and shares take in part of that weight.", "These states are calculated without spin–orbit coupling, which would split Se 4p.", "The remaining notes are on the crystal's structure and ground state.", "A non-collinear magnetic order, of which none was calculated, may be lower.", "Without a U, r²SCAN can turn an insulating sulfide or selenide with moments into a metal, as r²SCAN did GaV₄S₈ in our tests, though most such metals had no gap in HSE06 either.", "r²SCAN can give a metal moments that are too large, or that the real one lacks, and can choose the wrong order."], "structure": {"cell": {"a": 12.783, "b": 3.553, "c": 6.175, "beta": 119.62}, "sites": [["Co", "4i", 0.2551, 0, 0.2657], ["Fe", "2a", 0, 0, 0], ["Se", "4i", 0.1377, 0, 0.4657], ["Se", "4i", 0.363, 0, 0.0329]], "relaxed_in": "r²SCAN", "starting_structure": "a calculated one from the Materials Project"}, "values": {"filled_shells": {"Co 3d": {"electrons_per_atom": 7.8, "centre_eV": -1.95, "lower_mark_eV": -4.2, "upper_mark_eV": -0.9}, "Fe 3d": {"electrons_per_atom": 6.5, "centre_eV": -3.16, "lower_mark_eV": -5.2, "upper_mark_eV": -0.6}, "Se 4p": {"electrons_per_atom": 4.5, "centre_eV": -4.03, "lower_mark_eV": -6.3, "upper_mark_eV": -1.2}}, "states_at_the_fermi_level_per_eV_per_atom": 0.27, "mean_states_per_eV_per_atom_in_ranges_from_the_fermi_level": {"−1.5 to 0 eV": 1.06, "−0.3 to 0 eV": 0.3, "0 to 0.3 eV": 0.48, "0 to 1.5 eV": 0.67}, "shares_at_the_fermi_level_percent": {"Se 4p": 36, "Co 3d": 32, "Fe 3d": 27, "the rest": 5}, "states_at_the_fermi_level_per_eV_per_atom_of_its_element": {"Co 3d": 0.3, "Fe 3d": 0.5, "Se 4p": 0.17}}, "ground_state": {"method": "r²SCAN", "program": "our DFT code", "energy_above_hull_meV_per_atom": 64, "magnetic_order": "antiferromagnetic"}, "notes_on_the_results": {"notes": ["Within 1.5 eV of the Fermi level the density of states, per eV and atom and averaged over about 0.1 eV, is highest (2.34) at −1.40 eV. It stays above half of that from −1.68 to −0.98 eV, which reaches beyond those 1.5 eV. Within 1.5 eV of the Fermi level it is lowest (0.16) at +0.35 eV."]}, "run_times": {"this_property": ["Our DFT code, r²SCAN single point with density of states (14 atoms, 240 k-points, 1,254-point k-mesh for the density of states, spin-polarised): 2.2 min on 16 vCPUs (AMD EPYC)."]}}